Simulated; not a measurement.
{"reaction": "[SnCl(OH)₃(H₂O)₂] + Cl⁻ + H⁺ ⇌ [SnCl₂(OH)₂(H₂O)₂] + H₂O", "what": "Exchange of hydroxide, oxide or water for Cl⁻, and a proton, to give Sn(IV) with 2 × chloride, at a net charge of 0", "ligand": {"name": "chloride", "as_a_neutral_molecule": "HCl", "SMILES_without_its_movable_protons,_and_with_its_donors_numbered": "[Cl-:1]"}, "about": "An equilibrium in water at 25 °C and infinite dilution, of the sort that decides what wet etches, cleans and polishes dissolve and keep in solution. A complex here has one central atom, and is given in its lowest form found, with whatever number of bound waters that has. Ions and ligands are crossed to fill series, so many of these species would really precipitate, polymerise or react further, or form too slowly to be seen, and none of that is considered.", "series": ["Exchange of hydroxide, oxide or water for Cl⁻, and a proton, to give M(IV) with 2 × chloride, at a net charge of 0", "Exchange of hydroxide, oxide or water for L, with a charge of −1, and a proton, to give Sn(IV) with 2 × L, at a net charge of 0", "Exchange of hydroxide, oxide or water for Cl⁻, and a proton, to give Sn(IV) with n × chloride, at a net charge of 0", "Exchange of hydroxide, oxide or water for Cl⁻, and a proton, to give Sn(IV) with 2 × chloride, at a net charge of q"], "method": {"solvent": "There are two models of the water, both inside a continuum. The fuller one gives each solute 12 explicit outer waters, beyond any that are bound to its centre. The other has no outer waters. The continuum has no hydrogen bonds, and hydrates small or highly charged ions too weakly, so without outer waters a reaction that neutralises charge is often too favourable by many powers of ten.", "structures": "The learned potential OrbMol-v2, with a cheap continuum and corrections from DFT, searched the number of bound waters, the donors, the protons' places, the shape and the conformation. The lowest forms were then relaxed in B3LYP-D4 by PySCF, in C-PCM water with SMD's radii, with def2-SVP on H to F, def2-TZVP on heavier atoms (less the main groups' f functions), and diffuse functions on N, chalcogens and halogens. They were ranked by their free energy in ωB97M-V, the main method, less 8 kJ/mol for each bound water, which is our estimate of its gain from outer waters. The lowest was given outer waters, as were any close second and any likely form with one or two more bound waters, which may last only among outer ones. The lowest of those was then taken, by that method and the potential's vibrations, or by DFT's own where those were in doubt. It's used in every method. The model with no outer waters uses the form from which that cluster was begun, which needn't be its own lowest. Except under its clusters, a species is described below as it is with no outer waters.", "outer_waters": "The learned potential searched about 250 arrangements of the outer waters on that form, and B3LYP-D4 relaxed the whole of the likeliest cluster in which the solute keeps its protons and ligands. Its vibrations are from one-sided differences of DFT's forces, less the potential's estimate of their anharmonic error. A solute X has the chemical potential of X(H₂O)₁₂, less that of (H₂O)₁₂ at a twelfth of the liquid's concentration. One minimum so stands for the liquid's many arrangements. Bound waters may come off as it relaxes, which leaves more than 12 outer ones, and those further ones are subtracted at water's own chemical potential. The solute's conformation isn't searched again among the waters, so it may keep an inner hydrogen bond that they would really open. A free ligand, or an ion with only water's ligands, usually has the mean of two or three independent searches. Any CCSD(T) value with outer waters is ωB97M-V's, plus what CCSD(T) changes in the reaction without them, in which each proton is for this counted as H₃O⁺ less H₂O. There is none if a species has another form among the waters.", "free_energies": "All methods share the terms for nuclear motion: a rigid rotor with B3LYP-D4's unscaled harmonic vibrations, from differences of its forces, with Grimme's free-rotor entropy for modes under about 100 cm⁻¹. Small imaginary wavenumbers, which waters' nearly free turns often give, count as real. The terms include the spin's multiplicity and the symmetry number, which for a complex and its clusters is that of its donors on the nearest ideal polyhedron, halved if it's chiral and its ligand isn't. A linear complex has the whole molecule's, if that is larger. Other forms, conformers and orbital degeneracy aren't counted. Solutes are at 1 mol/L, and water is the pure liquid.", "energies": "Final energies are single points by PySCF, in the def2-TZVPD basis with density fitting, in SMD's continuum of water at 25 °C, with SMD18's radii for Br and I and at least 2 Å for each metal. Elements past Kr have def2's scalar-relativistic core potentials, and there is no other relativity, no spin–orbit coupling and no counterpoise correction. The second continuum is C-PCM, with 1.2 times the van der Waals radii (1.32 Å for H, and at least 2.4 Å for metals) and no surface tensions. The values in a vacuum are on the same structures. There most ions with two or more negative charges don't bind their last electrons, which only the basis holds in. CCSD(T) is a composite estimate of its basis limit in a vacuum, with ωB97M-V's solvation energy added: Hartree–Fock in quadruple zeta, MP2's correlation extrapolated from triple and quadruple zeta (both by PySCF), and Psi4's DLPNO-CCSD(T) less its local MP2 in triple zeta, with its normal cut-offs, but for a tight one on pairs and looser ones on triples. The bases are jun-cc-pV(n+d)Z for H, B to F and Al to Cl, cc-pwCVnZ for the d block, and aug-cc-pwCVnZ less its highest diffuse shell for the heavier p block, with core potentials from Cu on. The d block's outer cores and the heavier p block's d shells are correlated, and other cores are frozen. On 14 small reactions of ours, the local approximation was 0.014 eV (0.6% of their mean size) from canonical CCSD(T) on average, and at most 0.04 eV (3%), and bound every complex a little too weakly.", "water": "With outer waters, a water molecule's chemical potential is the step from (H₂O)₁₂ to (H₂O)₁₃, by the means of about 16 searches of each. Without them, it's that of one molecule in the continuum, at 55.34 mol/L.", "protons": "With outer waters, the proton's chemical potential is calculated, as the step from (H₂O)₁₂ to H⁺(H₂O)₁₂. Without them it isn't calculated: its hydration free energy is −1112.5 kJ/mol, which Tissandier and colleagues derived from measurements (as given by Kelly, Cramer and Truhlar, J. Phys. Chem. B 111, 408).", "properties": "Charges, spins and Wiberg's bond orders are of ωB97M-V's orbitals in SMD, in intrinsic atomic orbitals that are built on the free atoms' Hartree–Fock orbitals. The frontier levels are that calculation's too, where the lowest empty one is often a diffuse state, and the dipole is about the centre of mass.", "tests": "Of 464 species that were searched again with twice the starts, 13 came out over 14 kJ/mol lower with outer waters, which is 2.5 powers of ten in a constant, and 13 as much higher. The largest fall was 25 kJ/mol. Of 925 searches of outer waters on ions that had several, 1 ended over 25 kJ/mol above their middle one, or the lower of two. Such a stray is left out, but wouldn't be noticed in a complex with a ligand, which nearly always has only one. In 189 reactions with no outer waters, ωB97M-V/def2-QZVPPD was 2.9 kJ/mol from the main method on average (4.2% of their free energies' mean size). In 189 reactions with no outer waters, ωB97M-V by Psi4 was 0.9 kJ/mol from the main method on average (1.3% of their free energies' mean size).", "runs": "The runs below include those on rival forms, whose warnings needn't apply to the forms that are used."}, "results": [{"model": "with 12 outer waters", "equation": "[SnCl(OH)₃(H₂O)₂] + Cl⁻ + H⁺ ⇌ [SnCl₂(OH)₂(H₂O)₂] + H₂O", "known_error": "We found too few measured constants of this sort to check it. As a rough guide, this is the check of our binding constants. Against 553 binding constants that were measured, or follow from measured constants, ωB97M-V's values with 12 outer waters were 2.5 powers of ten off on average (50% of their mean size), with a mean error of +1.8.", "scatter": "Independent searches of one solute's outer waters scatter by about 6 kJ/mol, which here is a standard deviation of about 1.5 in the value.", "log₁₀ K of exchange": {"ωB97M-V": 0.6, "PBE0-D3(BJ)": -0.9, "r²SCAN-D4": -2.2, "CCSD(T)": 1.8}, "agreement": "The 4 methods differ in sign, and span 4.0. They share the structures and the model of the water, whose errors aren't in that spread."}, {"model": "with no outer waters", "equation": "[SnCl(OH)₃(H₂O)₂] + Cl⁻ + H⁺ ⇌ [SnCl₂(OH)₂(H₂O)₂] + H₂O", "known_error": "We found too few measured constants of this sort to check it. As a rough guide, this is the check of our binding constants. Against 553 binding constants that were measured, or follow from measured constants, ωB97M-V's values with no outer waters were 9.3 powers of ten off on average (185% of their mean size), with a mean error of +9.3.", "log₁₀ K of exchange": {"ωB97M-V": 7.1, "PBE0-D3(BJ)": 10.6, "r²SCAN-D4": 9.0, "LC-ωPBE-D3(BJ)": 10.4, "CCSD(T)": 10.1}, "agreement": "The 5 methods agree in sign, and span 3.5, or 49% of ωB97M-V's value. They share the structures and the model of the water, whose errors aren't in that spread.", "in_another_continuum": {"ωB97M-V in C-PCM": 3.3}}], "free_energy's_parts_kJ_per_mol": {"ωB97M-V energy in a vacuum": -1436.9, "ωB97M-V SMD solvation": 237.5, "the protons' cited hydration": 1112.5, "B3LYP-D4 nuclear motion, with spin and symmetry": 46.1, "total with no outer waters": -40.8, "ωB97M-V change to the model with outer waters": 37.6, "total with 12 outer waters": -3.1}, "species": [{"species": "[SnCl(OH)₃(H₂O)₂]", "spin": "singlet", "coordination_number": 6, "shape": "distorted octahedral", "opposite_each_other": ["Cl and H₂O", "H₂O and OH", "OH and OH"], "bonds_to_the_centre": [{"donor": "Cl", "B3LYP-D4_lengths_Å": [2.44], "ωB97M-V_bond_orders": [0.65]}, {"donor": "OH", "B3LYP-D4_lengths_Å": [2.016, 2.018, 2.028], "ωB97M-V_bond_orders": [0.61, 0.61, 0.6]}, {"donor": "H₂O", "B3LYP-D4_lengths_Å": [2.265, 2.3], "ωB97M-V_bond_orders": [0.28, 0.26]}], "ωB97M-V_charges_e": {"Sn": 1.84, "Cl": -0.52, "H₂O, on average": 0.18, "OH, on average": -0.56}, "most_positive_proton": {"on": "O", "ωB97M-V_charge_e": 0.443, "B3LYP-D4_bond_length_Å": 0.973}, "ωB97M-V_levels_eV": {"highest filled": -10.717, "lowest empty": 0.124}, "ωB97M-V_dipole_D": 9.71, "ωB97M-V_SMD_solvation_energy_kJ_per_mol": -152.3, "CCSD_T1_diagnostic": 0.0134, "B3LYP-D4_zero_point_energy_kJ_per_mol": 232.4, "symmetry_number": 1, "searched": {"relaxations by the learned potential": 264, "constitutions ranked by DFT": 7, "forms that DFT began to relax": 6}, "other_forms": [{"form": "[SnCl(OH)₃(H₂O)]", "spin": "singlet", "shape": "trigonal bipyramidal", "donors": {"Cl": 1, "H₂O": 1, "OH": 3}, "free_energy_above_it_with_no_outer_waters_kJ_per_mol": {"ωB97M-V": 4.6, "PBE0-D3(BJ)": -0.6, "r²SCAN-D4": 7.8, "LC-ωPBE-D3(BJ)": 0.4}}], "its_clusters_with_outer_waters": [{"hydrogen_bonds_given_to_the_outer_waters": 5, "hydrogen_bonds_taken_from_them": 6, "ωB97M-V_charge_on_them_e": 0.0, "B3LYP-D4_bonds_to_the_centre_Å": {"Cl": [2.453], "OH": [2.042, 2.056, 2.058], "H₂O": [2.173, 2.183]}, "ωB97M-V_chemical_potential_less_that_with_no_outer_waters_kJ_per_mol": -21.4}]}, {"species": "Cl⁻", "spin": "singlet", "ωB97M-V_most_negative_donor's_charge_e": -1.0, "ωB97M-V_levels_eV": {"highest filled": -8.9, "lowest empty": 2.17}, "ωB97M-V_dipole_D": 0.0, "ωB97M-V_SMD_solvation_energy_kJ_per_mol": -269.7, "CCSD_T1_diagnostic": 0.0066, "B3LYP-D4_zero_point_energy_kJ_per_mol": 0.0, "symmetry_number": 1, "its_clusters_with_outer_waters": [{"hydrogen_bonds_given_to_the_outer_waters": 0, "hydrogen_bonds_taken_from_them": 4, "ωB97M-V_charge_on_them_e": -0.25, "ωB97M-V_chemical_potential_less_that_with_no_outer_waters_kJ_per_mol": -32.2}, {"hydrogen_bonds_given_to_the_outer_waters": 0, "hydrogen_bonds_taken_from_them": 4, "ωB97M-V_charge_on_them_e": -0.27, "ωB97M-V_chemical_potential_less_that_with_no_outer_waters_kJ_per_mol": -30.5}, {"hydrogen_bonds_given_to_the_outer_waters": 0, "hydrogen_bonds_taken_from_them": 4, "ωB97M-V_charge_on_them_e": -0.26, "ωB97M-V_chemical_potential_less_that_with_no_outer_waters_kJ_per_mol": -31.9}]}, {"species": "[SnCl₂(OH)₂(H₂O)₂]", "spin": "singlet", "coordination_number": 6, "shape": "octahedral", "opposite_each_other": ["Cl and H₂O", "Cl and OH", "H₂O and OH"], "bonds_to_the_centre": [{"donor": "Cl", "B3LYP-D4_lengths_Å": [2.416, 2.425], "ωB97M-V_bond_orders": [0.68, 0.67]}, {"donor": "OH", "B3LYP-D4_lengths_Å": [2.017, 2.019], "ωB97M-V_bond_orders": [0.6, 0.62]}, {"donor": "H₂O", "B3LYP-D4_lengths_Å": [2.281, 2.287], "ωB97M-V_bond_orders": [0.28, 0.27]}], "ωB97M-V_charges_e": {"Sn": 1.72, "Cl, on average": -0.49, "H₂O, on average": 0.18, "OH, on average": -0.55}, "most_positive_proton": {"on": "O", "ωB97M-V_charge_e": 0.445, "B3LYP-D4_bond_length_Å": 0.974}, "ωB97M-V_levels_eV": {"highest filled": -10.65, "lowest empty": -0.131}, "ωB97M-V_dipole_D": 13.92, "ωB97M-V_SMD_solvation_energy_kJ_per_mol": -153.7, "CCSD_T1_diagnostic": 0.013, "B3LYP-D4_zero_point_energy_kJ_per_mol": 202.7, "symmetry_number": 0.5, "searched": {"relaxations by the learned potential": 264, "constitutions ranked by DFT": 11, "forms that DFT began to relax": 8}, "other_forms": [{"form": "[SnCl₂(OH)₂(H₂O)]", "spin": "singlet", "shape": "trigonal bipyramidal", "donors": {"Cl": 2, "H₂O": 1, "OH": 2}, "free_energy_above_it_with_no_outer_waters_kJ_per_mol": {"ωB97M-V": 9.1, "PBE0-D3(BJ)": 3.7, "r²SCAN-D4": 11.4, "LC-ωPBE-D3(BJ)": 5.2}}], "B3LYP-D4_harmonic_wavenumbers_cm⁻¹": "94 102 104 108 126 145 152 155 165 171 181 190 194 262 272 307 322 462 505 543 556 640 676 872 879 1564 1581 3711 3714 3776 3781 3788 3790", "B3LYP-D4_atoms_Å": "Sn 0.000 0.000 0.000; Cl -0.811 -1.357 1.827; Cl 1.524 -1.680 -0.859; O -1.469 -1.011 -1.423; O 0.670 1.158 -1.854; O 1.339 1.027 1.107; O -1.514 1.332 -0.024; H 0.998 0.643 -2.614; H -1.384 1.983 0.686; H -2.201 -0.424 -1.686; H 1.827 1.658 0.553; H -1.102 -1.374 -2.249; H -0.021 1.749 -2.204", "its_clusters_with_outer_waters": [{"hydrogen_bonds_given_to_the_outer_waters": 6, "hydrogen_bonds_taken_from_them": 5, "ωB97M-V_charge_on_them_e": 0.2, "B3LYP-D4_bonds_to_the_centre_Å": {"Cl": [2.461, 2.462], "OH": [2.031, 2.046], "H₂O": [2.171, 2.196]}, "ωB97M-V_chemical_potential_less_that_with_no_outer_waters_kJ_per_mol": -17.3}], "the_first_cluster's_B3LYP-D4_atoms_Å": "Sn 0.000 0.000 0.000; Cl -1.225 -0.456 2.085; Cl 0.722 -2.353 -0.062; O -1.707 -0.651 -1.218; O 0.997 0.309 -1.904; O 1.663 0.700 0.932; O -0.874 1.841 -0.183; H 1.127 -0.451 -2.537; H -0.227 2.540 0.040; H -2.063 0.117 -1.750; H 2.483 0.427 0.456; H -1.485 -1.369 -1.897; H 0.713 1.108 -2.466; O 1.478 3.352 0.585; H 1.654 2.393 0.799; H 1.438 3.820 1.432; O 5.390 -4.213 -2.082; H 5.693 -4.567 -1.230; H 5.088 -4.992 -2.574; O 1.170 4.428 -1.930; H 1.278 4.084 -1.011; H 0.519 5.142 -1.855; O -4.313 -0.243 1.037; H -4.400 -0.637 0.154; H -3.422 -0.511 1.331; O 0.302 2.305 -3.420; H 0.567 3.112 -2.910; H -0.672 2.247 -3.328; O 3.461 -2.286 -1.825; H 2.810 -2.583 -1.164; H 4.135 -3.007 -1.892; O -1.139 -2.429 -3.058; H -0.189 -2.286 -3.279; H -1.186 -3.334 -2.713; O -3.451 2.420 0.688; H -2.514 2.233 0.440; H -3.834 1.528 0.840; O -2.263 1.680 -2.463; H -3.146 2.107 -2.375; H -1.773 1.963 -1.649; O -4.641 2.907 -1.726; H -4.669 3.858 -1.909; H -4.261 2.829 -0.812; O 4.047 0.034 -0.383; H 3.913 -0.763 -0.948; H 4.225 0.752 -1.008; O 1.479 -1.717 -3.582; H 1.758 -1.433 -4.466; H 2.296 -2.023 -3.112"}], "run_times": ["a search by a learned potential (OrbMol-v2, with a cheap continuum), with single points by B3LYP-D4 in C-PCM water in PySCF, 3 runs (3 to 17 atoms): 18 to 113 s each on 8 vCPUs (AMD EPYC, Intel Xeon).", "relaxation of the likeliest forms by B3LYP-D4 in C-PCM water, in PySCF, 3 runs (13 to 14 atoms): 175 to 332 s each on 8 vCPUs (AMD EPYC).", "a search by a learned potential (OrbMol-v2, with a cheap continuum), with single points and forces by B3LYP-D4 in C-PCM water in PySCF, 2 runs (13 to 14 atoms): 113 to 142 s each on 8 vCPUs (AMD EPYC).", "relaxation of the likeliest forms by B3LYP-D4 in C-PCM water, in PySCF (3 atoms): 17 s on 4 vCPUs (AMD EPYC).", "vibrations by B3LYP-D4 in C-PCM water, in PySCF, 3 runs (3 to 11 atoms): 5 to 323 s each on 4 vCPUs (AMD EPYC, Intel Xeon).", "def2-TZVPD single points in PySCF, in four functionals in SMD water, and in ωB97M-V also in C-PCM and a vacuum, 10 runs (1 to 14 atoms): 9 to 237 s each on 4 vCPUs (AMD EPYC).", "vibrations by B3LYP-D4 in C-PCM water, in PySCF, 2 runs (13 to 14 atoms): 145 to 177 s each on 16 vCPUs (AMD EPYC, Intel Xeon).", "a search of outer waters by a learned potential (OrbMol-v2, with a cheap continuum), 5 runs (37 to 50 atoms): 419 to 917 s each on 32 vCPUs (AMD EPYC, Intel Xeon).", "relaxation with outer waters by B3LYP-D4 in C-PCM water, in PySCF, 5 runs (37 to 50 atoms): 310 to 1,061 s each on 16 vCPUs (AMD EPYC, Intel Xeon).", "vibrations with outer waters by B3LYP-D4 in C-PCM water, in PySCF, 7 runs (37 to 50 atoms): 642 to 1,699 s each on 32 vCPUs (AMD EPYC).", "def2-TZVPD single points in PySCF, in three functionals in SMD water, 2 runs (49 to 50 atoms): 1,030 to 1,058 s each on 16 vCPUs (AMD EPYC, Intel Xeon).", "single point by B3LYP-D4 in C-PCM water, in PySCF (1 atoms): 11 s on 4 vCPUs (AMD EPYC).", "def2-TZVPD single points in PySCF, in three functionals in SMD water, 3 runs (37 atoms): 535 to 639 s each on 8 vCPUs (AMD EPYC, Intel Xeon)."]}